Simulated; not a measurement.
{"formula": "ZrNi4Cd", "space_group": "F-43m", "property": "electric field gradients and quadrupole couplings", "method": {"name": "r²SCAN", "program": "our DFT code", "known_error": "In our tests on 74 crystals, 83 quadrupole couplings of various elements lay typically 10% from the measured ones, and within 25% four times in five, though small ones can be far off."}, "notes": ["The gradients are for atoms at rest. Vzz is the tensor's principal value of largest size. A coupling is the size of eQVzz/h, for the isotope's tabulated quadrupole moment Q (Stone, IAEA, INDC(NDS)-0833, 2021).", "The gradient at Ni is less sure than the known error says. In our repeats of gradients over 0.3 × 10²¹ V/m² that passed our other checks, our DFT code's and VASP's sizes differed by over a quarter at 17 of 48 sites of Ni and 12 of 44 of Ir, against 4% of all others."], "values": {"sites": {"Zr": {"Vzz_1e21_V_per_m2": 0.0}, "Ni": {"Vzz_1e21_V_per_m2": -3.7, "asymmetry": 0.0, "Vzz_axis": "along ⟨111⟩", "isotope": "61Ni", "quadrupole_coupling_size_MHz": 14.5, "highest_NQR_line_MHz": 7.25}, "Cd": {"Vzz_1e21_V_per_m2": 0.0}}}, "structure": {"cell": {"a": 6.833}, "sites": [["Zr", "4a", 0, 0, 0], ["Ni", "16e", 0.6245, 0.6245, 0.6245], ["Cd", "4c", 0.25, 0.25, 0.25]], "relaxed_in": "r²SCAN", "starting_structure": "a calculated one, made by putting other elements into a structure from the Materials Project or the Crystallography Open Database and relaxing it with the learned potential PET-OMat"}, "ground_state": {"method": "r²SCAN", "program": "our DFT code", "energy_above_hull_meV_per_atom": 0, "magnetic_order": "none"}, "notes_on_the_results": {"notes": ["Among the atoms of Ni, Vzz lies along 4 different directions.", "By Löwdin's projections, Ni's d orbitals hold 8.89 electrons, and dxy + dx²−y² − (dxz + dyz)/2 − dz² is +0.07, with z along the axis of Vzz. These counts move charge from anions to cations, so they compare only between sites with like neighbours, and to about 0.03 electron. A positive imbalance makes Vzz more positive, but uneven p orbitals, which aren't counted, often outweigh it."]}, "run_times": {"this_property": ["Our DFT code, r²SCAN single point with electric field gradients, 2 runs (6 atoms): 21 s (13×13×13 k-mesh) and 40 s (17×17×17 k-mesh) on 4 vCPUs (Intel Xeon).", "Our DFT code, r²SCAN single point (6 atoms, 10×10×10 k-mesh): 13 s on 4 vCPUs (Intel Xeon).", "Together these used 4.9 vCPU-minutes."]}}